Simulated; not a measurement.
{"formula": "Al2Te5", "space_group": "C2/m", "property": "point defect", "of": {"defect": "F on Te's site", "site": ["Te", "4i", 0.4116, 0, 0.1242]}, "method": {"name": "DD-RSH-CAM supercell at one k-point, with the atoms held where r²SCAN+rVV10 left them after a search in PBEsol, and corrected for its size", "program": "VASP 6.6.1, with our DFT code for the band gap and the permittivities, and pydefect 0.10.1 for the correction", "known_error": "Seventeen donors' levels were 0.19 eV from measured ones on average, but the six deeper than 0.1 eV were 0.4 off and the worst 1.7."}, "notes": ["Charges from +1 to −3 were calculated, in a supercell of 49 atoms whose images lie 9.9 Å apart. There, at one mean-value k-point, away from Γ, VASP relaxed 19 defect structures with PBEsol, and then, with r²SCAN+rVV10, the best at each charge that the defect held. A relaxation stops, often at its first step in the second functional, once it is predicted to gain under 4 meV more in the first or 8 meV in the second, and that gain is counted. One that runs out of steps may have up to 50 meV left. The size correction (after Kumagai and Oba) uses a static permittivity of 8 to 55 by axis. Of three sites it is on the one that is lowest at a charge of +1, by 0.48 and 2.59 eV in PBEsol. Its other charges were started only there, and on another site its levels may differ.", "VASP then ran DD-RSH-CAM on six of the defect's structures and on the perfect cell, with the atoms held. Those are the states that were stable in r²SCAN or might become so, and the hybrid hasn't tested any other charge. The valence-band top is the perfect cell's highest level, moved by r²SCAN's step from its k-point to the true top, and the gap of 1.5 eV is DD-RSH-CAM's by our DFT code. These values leave out spin–orbit coupling, which narrows the ground state's gap by 0.03 eV. DD-RSH-CAM's share of exact exchange falls from 100% at short range to 10% at long range, which is the inverse of the crystal's electronic permittivity, and is half way between at 0.4 Å.", "Only the nearest neighbours are listed, so longer bonds may be left out.", "The remaining notes are on the crystal's structure and ground state.", "Without spin–orbit coupling, a narrow gap in r²SCAN+rVV10 of a compound of Sb, Te, Hg or Tl can be too wide as well as too narrow."], "caution": "Some of these results are doubtful; see the notes after them.", "structure": {"cell": {"a": 13.705, "b": 4.168, "c": 9.945, "beta": 126.79}, "sites": [["Al", "4i", 0.3726, 0, 0.5972], ["Te", "2a", 0, 0, 0], ["Te", "4i", 0.182, 0, 0.607], ["Te", "4i", 0.4116, 0, 0.1242]], "relaxed_in": "r²SCAN+rVV10", "starting_structure": "a calculated one from the Materials Project"}, "values": {"host_band_gap_eV": 1.48, "stable_charges": null, "transition_levels": [{"charges": "+1/-1", "above_valence_band_eV": null, "below_conduction_band_eV": null}, {"charges": "-1/-2", "above_valence_band_eV": null, "below_conduction_band_eV": null}, {"charges": "-2/-3", "above_valence_band_eV": null, "below_conduction_band_eV": null}]}, "ground_state": {"method": "r²SCAN+rVV10", "program": "our DFT code", "energy_above_hull_meV_per_atom": 0, "magnetic_order": "none"}, "notes_on_the_results": {"notes": ["As the Fermi level rises through the gap, the defect's charge seems to go from +1 to −1, then −2, then −3. (+1/−1) isn't settled: at a charge of 0, the study in r²SCAN, with self-interaction taken out, traps its electron, and the hybrid binds it less than that study does, and by under 0.6 eV if at all, on a structure from that study. Whatever that state's energy, the charges +1 and −1 cross 1.01 eV above the valence-band top and 0.46 eV below the conduction-band bottom, so the donor level is at least that deep. The charge of −1 may not be stable at all, since the state at a charge of 0 may lie lower. (−1/−2) isn't settled, and came out 1.05 eV above the valence-band top and 0.43 eV below the conduction-band bottom. (−2/−3) isn't settled, and came out 1.13 eV above the valence-band top and 0.35 eV below the conduction-band bottom.", "Counting from the valence-band top, the study from r²SCAN+rVV10's energies, in HSE06's gap of 1.4 eV, has (+1/−1) at 0.86 eV; (−1/−2) at 0.99 eV; (−2/−3) at 1.16 eV. That puts (+1/−1) 0.57 eV, (−1/−2) 0.43 eV and (−2/−3) 0.27 eV below HSE06's conduction-band bottom.", "At a charge of +1, it has 1 Al at 1.68 Å and 2 Te at 3.10 Å, where Te had 1 Al at 2.57 Å and 2 Te at 3.02 Å, and lies 1.0 Å off the site. At a charge of −1, it has 1 Al at 1.70 Å, where Te had 1 Al at 2.57 Å and 2 Te at 3.02 Å (of which 2 Te are now 3.34 to 3.52 Å away), and lies 1.2 Å off the site. At a charge of −2, with one unpaired electron and 58% of the atoms' spin on two Te, it has 1 Al at 1.71 Å, where Te had 1 Al at 2.57 Å and 2 Te at 3.02 Å (of which 2 Te are now 3.47 Å away), and lies 1.4 Å off the site, and one Al atom has moved 0.8 Å towards the defect's site. At a charge of −3, it has 1 Al at 1.70 Å, where Te had 1 Al at 2.57 Å and 2 Te at 3.02 Å (of which 2 Te are now 3.60 Å away), and lies 1.4 Å off the site, and one Al atom has moved 1.2 Å towards the defect's site.", "At a charge of −2, DD-RSH-CAM leaves a force of 0.8 eV/Å, net of any in the perfect cell, on an atom, so that state might gain up to some tenths of an eV by relaxing.", "These further numbers aren't settled. A state at a charge of 0 isn't counted, since a carrier is bound less than in r²SCAN with its self-interaction taken out. If it is counted, then by DD-RSH-CAM's own states, at +1, 0, −1, −2 and −3, the metastable (+1/0) lies 0.28 eV below the conduction-band bottom."]}, "run_times": {"this_property": ["Our DFT code, r²SCAN DFPT permittivity and Born charges with their ground state (7 atoms, 81 k-points, 192-point k-mesh for the density and further k-points of its own for the field's response): 43 s on 16 vCPUs (AMD EPYC).", "Our DFT code, RPA@r²SCAN dielectric matrix at one q-point with its ground state (7 atoms, 3 k-points, 949 empty bands, 150 eV screening cutoff): 12 s on 16 vCPUs (AMD EPYC).", "Our DFT code, DD-RSH-CAM single point (7 atoms, 81 k-points): 1.8 min on 16 vCPUs (AMD EPYC).", "Our DFT code, DD-RSH-CAM's screened stand-in single point with band energies (7 atoms, 81 k-points, bands at 8 k-points): 4.1 min on 16 vCPUs (AMD EPYC).", "Our DFT code, r²SCAN single point, 2 runs (7 atoms): 9 s (48 k-points) and 14 s (180 k-points) on 4 vCPUs (AMD EPYC).", "Our DFT code, r²SCAN single point with band energies, 4 runs (7 atoms): from 9 s (48 k-points, bands at 10 k-points) to 16 s (48 k-points, bands at 61 k-points) on 4 vCPUs (AMD EPYC), summing to 54 s.", "Our DFT code, HSE06 single point with band energies (7 atoms, 81 k-points, bands at 8 k-points): 2.5 min on 16 vCPUs (AMD EPYC).", "Our DFT code, r²SCAN DFPT Γ-point phonons, permittivity and Born charges with their ground state (7 atoms, 81 k-points, 192-point k-mesh for the density and further k-points of its own for the field's response): 77 s on 16 vCPUs (AMD EPYC).", "pydefect, finite-size charge corrections, 27 runs: 2 to 4 s each on 4 vCPUs, summing to 69 s.", "Its runs, timed or not, include those on the perfect crystal, and the semilocal search for the defect's structures."]}}